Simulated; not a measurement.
{"formula": "CaMg3Pt2", "space_group": "C2/m", "property": "Bader charges", "method": {"name": "r²SCAN, with Bader's analysis of the density", "program": "our DFT code", "known_error": "In our tests on over 100 crystals, our DFT code's and VASP's mean charges of an element differed by 0.01 e in the median, and by about 0.3 e at most, in perchlorates, where our DFT code's match a calculation with all the electrons."}, "notes": ["Sites are numbered by element in the order of the structure's list, and are given only where an element's atoms differ by 0.05 e or more.", "A Bader charge is not an oxidation state: in a salt it's usually smaller, and in an alloy it also counts how the atoms share the space.", "Our own script averages the atoms' charges, and gives any maximum of the density on a bond between two like atoms of a non-metal or metalloid to those atoms.", "Electrons between the atoms, as in an electride, count as an atom's unless the density has a maximum there.", "The values leave out spin–orbit coupling."], "structure": {"cell": {"a": 17.481, "b": 4.182, "c": 10.552, "beta": 105.77}, "sites": [["Ca", "2a", 0, 0, 0], ["Ca", "4i", 0.156, 0, 0.7045], ["Mg", "2d", 0, 0.5, 0.5], ["Mg", "4i", 0.0451, 0, 0.3352], ["Mg", "4i", 0.2174, 0, 0.3965], ["Mg", "4i", 0.3231, 0, 0.0339], ["Mg", "4i", 0.3767, 0, 0.7937], ["Pt", "4i", 0.1961, 0, 0.1364], ["Pt", "4i", 0.3631, 0, 0.5396], ["Pt", "4i", 0.4657, 0, 0.2166]], "relaxed_in": "r²SCAN", "starting_structure": "a calculated one from the Alexandria database"}, "values": {"mean_charges_e": {"Ca": 1.43, "Mg": 1.48, "Pt": -2.94}, "charges_of_unlike_sites_e": {"Mg1": 1.42, "Mg2": 1.48, "Mg3": 1.52, "Mg4": 1.48, "Mg5": 1.49, "Pt1": -2.99, "Pt2": -3.12, "Pt3": -2.7}, "mean_basin_volumes_Å3": {"Ca": 15.1, "Mg": 7.0, "Pt": 43.8}}, "ground_state": {"method": "r²SCAN", "program": "our DFT code", "energy_above_hull_meV_per_atom": 77, "magnetic_order": "none"}, "run_times": {"this_property": ["Our DFT code, r²SCAN single point with Bader charges (18 atoms, 288 k-points): 41 s on 16 vCPUs (Intel Xeon)."]}}